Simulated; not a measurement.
{"formula": "Sb2Se3", "space_group": "Pnma", "property": "relaxed structure and ground state", "method": {"name": "B3LYP", "program": "dft", "in_general": "The crystal is relaxed with density functional theory in a plane-wave PAW code, using B3LYP, a hybrid functional that was fitted to molecules, with a fifth of exact exchange, with spin. DFT starts from a learned potential's guess (PET-MAD or PET-OMat) where that lies near the starting structure, and from the starting structure too where the guess goes far. A few collinear magnetic orders are tried wherever a moment survives, and the relaxation keeps the starting symmetry unless such an order lowers it. All this is at 0 K, for perfectly ordered crystals, without zero-point energy, spin–orbit coupling, a Hubbard U or long-range dispersion forces. Here r²SCAN relaxes each crystal first and searches its magnetic orders. B3LYP then relaxes it again on a coarser k-mesh, and its energy is corrected to the usual mesh by the change that r²SCAN shows between the two. In HSE06, where we tested it, that leaves an error of about 2 meV per atom in an insulator, and up to 20 in a metal. Where both functionals give a crystal no moments and a gap of over 0.15 eV, and r²SCAN shows that the coarser mesh displaces its structure, that is corrected in the same way."}, "caution": "Some of these results are doubtful; see the notes after them.", "values": {"volume_Å3_per_atom": 35.13, "density_g_per_cm3": 4.54, "band_gap_eV": 1.91, "least_direct_gap_eV": 2.0, "magnetic_order": "none"}, "structure": {"cell": {"a": 14.204, "b": 4.051, "c": 12.209}, "sites": [["Sb", "4c", 0.0517, 0.25, 0.1687], ["Sb", "4c", 0.3787, 0.25, 0.9642], ["Se", "4c", 0.0438, 0.25, 0.6242], ["Se", "4c", 0.1871, 0.25, 0.3178], ["Se", "4c", 0.3729, 0.25, 0.5546]], "relaxed_in": "B3LYP", "starting_structure": "a measured one from the Crystallography Open Database", "before_relaxation": {"space_group": "Pnma", "cell": {"a": 11.68, "b": 3.98, "c": 11.58}, "sites": [["Sb", "4c", 0.0305, 0.25, 0.172], ["Sb", "4c", 0.3522, 0.25, 0.9603], ["Se", "4c", 0.0534, 0.25, 0.6268], ["Se", "4c", 0.2132, 0.25, 0.3065], ["Se", "4c", 0.3698, 0.25, 0.5566]]}}, "measured": ["Measured at an unlisted temperature: a = 11.680 Å, b = 3.980 Å and c = 11.580 Å (Zeitschrift für anorganische und allgemeine Chemie 263, 280, 1953; COD 1537807). The relaxed volume is 30.5% larger. In the measured cell, the relaxed fractional coordinates put the farthest atom 0.33 Å from its measured place."], "notes_on_the_results": {"notes": ["Relaxed Sb₂Se₃: space group Pnma, 20 atoms in the primitive cell, 35.13 Å³ per atom, 4.54 g/cm³", "Neighbours: Sb1 has 3 Se (1 at 2.65 and 2 at 2.68 Å) [SbSe₃ trigonal pyramid]. Sb2 has 5 Se (1 at 2.58, 2 at 2.86 and 2 at 3.02 Å) [SbSe₅ square pyramid]. Se1 has 3 Sb (1 at 2.58 and 2 at 3.02 Å). Se2 has 3 Sb (1 at 2.65 and 2 at 2.86 Å). Se3 has 2 Sb at 2.68 Å (98° apart).", "The strongest bonds, judged by their lengths, form chains, and the shortest contact between those is Sb–Se at 3.73 Å.", "Elemental Sb couldn't be calculated in B3LYP, so there is no formation energy.", "Magnetism: no moments.", "r²SCAN had relaxed the crystal to 29.33 Å³ per atom.", "Band gap (B3LYP): 1.91 eV, indirect, from a point near k = (0.42, 0.09, 0.03) to a point near k = (0, 0, 0.42). The least direct gap is 2.00 eV, at a point near k = (0, 0, 0.42). On this structure r²SCAN's gap is 1.21 eV, and its least direct gap is 1.27 eV. Here k is in the reciprocal axes of the conventional cell."], "on_the_method": {"caveats": ["Its layers, chains or molecules are all but unbound in this functional, so its volume probably depends on where the relaxation stopped."]}}, "run_times": {"this_calculation": ["r²SCAN single point, 2 runs (20 atoms): 16 s (10 k-points) and 90 s (20 k-points, spin-polarised) on 4 vCPUs.", "r²SCAN single point (20 atoms, 64 k-points): 13 s on 16 vCPUs (AMD EPYC).", "r²SCAN relaxation, 2 runs (20 atoms): 33 s (84 k-points, 2 steps) and 3.2 min (20 k-points, 9 steps) on 16 vCPUs (Intel Xeon).", "B3LYP relaxation, 2 runs (20 atoms): 3.4 min (10 k-points, 2 steps) and 37 min (12 k-points, 12 steps) on 32 vCPUs (AMD EPYC).", "r²SCAN single point with band energies, 4 runs (20 atoms, 12 k-points): from 10 s (bands at 15 k-points) to 23 s (bands at 27 k-points) on 16 vCPUs (AMD EPYC), summing to 67 s.", "B3LYP single point with band energies (20 atoms, 12 k-points, bands at 2 k-points): 2.1 min on 32 vCPUs (AMD EPYC).", "Together these used 24 vCPU-hours."]}}